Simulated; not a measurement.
{"formula": "Sr2GaSbAs", "space_group": "P2_1/m", "property": "optical response and colour of a metal", "method": {"name": "r²SCAN+rVV10", "program": "dft", "known_error": "In our tests on 21 metals, its reflectance near 633 nm missed the measured one by 4 percentage points in the median, but by 19 to 28 in copper, TiN and AuAl₂, and in an earlier test by 38 in VN."}, "notes": ["The spectrum is that of independent particles, without local fields or spin–orbit coupling. The free electrons' damping isn't calculated, but taken as 0.1 eV. The transitions between bands are smeared by 0.1 eV, and their lifetimes, which would smooth peaks and dips, are left out.", "A reflectance is a flat surface's at normal incidence, and the colour is that of its mirror reflection in daylight. They and ε are means over polarisations. The film is free-standing and has that mean ε, and the sunlight is AM1.5G. The sphere is far smaller than the wavelength, and a value for a range is a mean over photon energy. The dip is the lowest clear local minimum from 390 to 750 nm, and its place is only rough.", "The lowest plasmon is taken as the first energy at which ε₁ rises through zero with an ε₂ under 2, or under 5 if that zero is sharp. The strongest peak of energy loss can lie far higher. Over 8 eV ε₁ often grazes zero, so the plasmon can be many eV wide, and another zero could have counted. Its energy hasn't been tested against measurement."], "values": {"unscreened_plasma_energy_of_free_electrons_eV": 2.23, "least_unscreened_plasma_energy_over_polarisations_eV": 0.69, "polarisation_of_plasmon_and_onset": "in the direction in which the crystal conducts best", "lowest_plasmon_eV": 12.23, "interband_onset_eV": null, "reflectance_percent": {"450 nm": 35, "550 nm": 31, "633 nm": 27, "650 nm": 28}, "permittivity_at_633_nm": {"ε1": 6.3, "ε2": 5.6}, "dip_in_reflectance": {"wavelength_nm": 610, "reflectance_percent": 27}, "interband_ε2": {"0.5 eV": 2.6, "0.75 eV": 2.1, "1 eV": 3.6, "1.25 eV": 4.9, "1.5 eV": 9.2, "2 eV": 5.3, "3 eV": 11, "5 eV": 8.2}, "colour_CIELAB": {"L*": 62, "a*": -2, "b*": -6, "C*": 7}, "sunlight_absorbed_by_an_opaque_piece_percent": 66, "daylight_through_a_10_nm_film_percent": 50, "width_of_hyperbolic_range_eV": 0.34, "absorption_of_a_small_sphere_in_water_um2_per_um3": {"400 to 700 nm": 10, "700 to 1350 nm": 5.5}, "mean_interband_ε2_from_800_to_2500_nm": 4.3}, "structure": {"cell": {"a": 7.442, "b": 4.428, "c": 9.806, "beta": 107.13}, "sites": [["Sr", "2e", 0.2118, 0.25, 0.4032], ["Sr", "2e", 0.2407, 0.25, 0.9842], ["Ga", "2e", 0.5047, 0.25, 0.7721], ["Sb", "2e", 0.7061, 0.25, 0.3098], ["As", "2e", 0.8353, 0.25, 0.814]], "relaxed_in": "r²SCAN+rVV10", "starting_structure": "a calculated one from the Alexandria database"}, "ground_state": {"method": "r²SCAN+rVV10", "program": "dft", "energy_above_hull_meV_per_atom": 120, "magnetic_order": "none"}, "notes_on_the_results": {"notes": ["The free electrons' plasma energy is 2.23 eV (3.4 along b, 1.7 at 3° from a and 0.7 nearly perpendicular to the ab plane). The plasmon is given for light polarised in the direction in which the crystal conducts best. That polarisation's ε₁ first rises through zero at 1.05 eV, but with an ε₂ of 5.1 that is too damped to count as a plasmon. The lowest zero that is sharp, or has little loss, is the plasmon at 12.23 eV.", "Up to 8 eV, the mean ε₂ of the transitions between bands has local peaks of 10 at 1.6 eV and 11 at 3.3 eV. For light polarised in the direction in which the crystal conducts best, the ε₂ of the transitions between bands is already over 1 at 0.3 eV, the lowest energy that is looked at, so no onset is given. A clear window, in which it stays under 1 just above the plasmon, is looked for only where the plasmon lies under 5 eV.", "At 633 nm, depending on the polarisation, the reflectance runs from 26 to 28%, a contrast of 2 points.", "Between 0.5 and 5 eV, a small sphere of it in water absorbs with its most prominent peak at 1.80 eV, where its cross-section for each volume is 11 μm² per μm³ and ε is 4.0 + 7.6i for the polarisation that absorbs most. By 5 eV that cross-section has risen further, to 54. The sphere's plasmon needs ε₁ near −3.5 and a small ε₂.", "From 0.41 eV to 0.75 eV the crystal is hyperbolic: ε₁ is negative for one polarisation and positive for another, and in both larger in size than ε₂. The loss matters least at 0.51 eV, where ε is −32 + 12i along b and 6.2 + 2.2i nearly perpendicular to the ab plane. Its lower end is set by the positive ε₁, and just beyond it ε is 3.9 + 4.0i nearly perpendicular to the ab plane. Its upper end is set by the negative ε₁, and just beyond it ε is −6.6 + 7.1i along b."]}, "run_times": {"this_property": ["r²SCAN+rVV10 single point with independent-particle optics (10 atoms, 200 k-points, 100-point k-mesh for the optics, 168 bands, k·p interpolation between the k-points): 39 s on 16 vCPUs (AMD EPYC)."]}}